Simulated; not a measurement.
{"formula": "Sr2RuO4", "space_group": "I4/mmm", "property": "sound speeds, the Debye temperature, and rough estimates of the thermal conductivity", "method": {"name": "Christoffel's equation for sound, starting from the crystal as relaxed in r²SCAN", "program": "VASP 6.6.1", "run_in": "r²SCAN", "by_quantity": ["Debye temperature, longitudinal speed of sound, transverse speed of sound: r²SCAN, from the elastic constants"], "in_general": "The elastic constants, from strained cells in the ground state's own method, give the speeds and the Debye temperature. Cahill's model gives the conductivity of a glass, and Slack's formula a rough one for the crystal, with no scattering calculated and the anharmonicity guessed from Poisson's ratio. In our test on 51 measured crystals, with r²SCAN's elastic constants, Slack's was typically off by a factor of 2.6, either way. The ground state's own program gives the stresses. Our own scripts fit the elastic constants to them, and apply the published formulas.", "caveats": ["The ground state's runs didn't search the filling of the open d or f shell, so a state of lower energy, perhaps with a gap, may have been missed."]}, "values": {"longitudinal_sound_speed_of_a_polycrystal_in_km/s": 6.51, "shear_sound_speed_of_a_polycrystal_in_km/s": 3.63, "Debye_mean_of_the_sound_speeds_in_km/s": 4.01, "highest_sound_speed_in_any_direction_in_km/s": 7.24, "lowest_sound_speed_in_any_direction_in_km/s": 3.14, "acoustic_impedance_of_a_polycrystal_in_MRayl": 38.3, "Debye_temperature_from_the_elastic_constants_in_K": 499, "least_lattice_thermal_conductivity_at_300_K_by_Cahill's_model_in_W/(m_K)": 1.12, "lattice_thermal_conductivity_at_300_K_by_Slack's_formula_in_W/(m_K)": null}, "structure": {"cell": {"a": 3.895, "c": 12.665}, "sites": [["Sr", "4e", 0, 0, 0.3542], ["Ru", "2a", 0, 0, 0], ["O", "4c", 0, 0.5, 0], ["O", "4e", 0, 0, 0.1618]], "relaxed_in": "r²SCAN", "starting_structure": "a measured one from the Crystallography Open Database"}, "notes_on_the_results": {"notes": ["Sound, from the elastic constants by VASP's r²SCAN: in a polycrystal 6.51 km/s lengthwise and 3.63 in shear, from a bulk modulus of 146 GPa, a shear modulus of 77.5 GPa and a density of 5.88 g/cm³. Its acoustic impedance is 38.3 MRayl.", "The three waves' speeds in km/s are 7.24, 3.31 and 3.14 along a; 6.58, 3.31 and 3.31 along c. Over all directions they range from 3.14 to 7.24.", "Debye temperature: 499 K, from a mean speed of 4.01 km/s, which is over the single crystal's directions and weights the slowest waves most.", "Cahill's model gives 1.12 W/(m K) at 300 K for the conductivity that its lattice would have as a glass, which is roughly the least that it could have.", "In r²SCAN it is a metal, whose electrons carry and scatter heat, so Slack's estimate is left out."]}, "run_times": {"this_calculation": ["The learned potential PET-OMat, finite-difference Hessian to precondition DFT's relaxation, 5 runs (7 atoms): 10 to 11 s each on 4 vCPUs (AMD EPYC), summing to 51 s.", "VASP, r²SCAN relaxation in a fixed cell for the elastic constants, 5 runs (7 atoms, 17×17×17 k-mesh, spin-polarised): from 13 min (2 steps) to 93 min (3 steps) on 32 vCPUs, summing to 4.6 h.", "Together these used 146 vCPU-hours."]}}